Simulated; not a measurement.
{"material": "amorphous Ti₈₉Nb₁₁ oxide", "nominal_atomic_percent": {"Nb": 3.6, "O": 67.27, "Ti": 29.13}, "how_its_cells_were_made": "The learned potential PET-MAD-S 1.6 cooled 6 melts of about 100 atoms (starting temperature 2700 to 3100 K) at 60 to 68 K/ps, with its pressure corrected to DFT's, to 45% of their starting temperature, and then to 300 K in a few ps. VASP, in r²SCAN+rVV10 without spin, then relaxed each glass's atoms and volume at 0 K. Springs kept the hot anions from pairing. So fast a quench leaves more disorder than a real glass has, and the composition may really crystallise or unmix.", "cell": "Number 5 of 6. One cell's values scatter about the glass's.", "atoms_in_the_cell": {"Nb": 4, "O": 68, "Ti": 29}, "structure": {"method": "A learned potential's quench, last relaxed in r²SCAN+rVV10 by our DFT code.", "cubic_cell_side_angstrom": 10.608, "positions_angstrom": {"Nb": [[8.96, 4.6, 7.14], [2.96, 0.9, 3.12], [4.29, 4.72, 3.39], [7.15, 3.57, 1.26]], "O": [[2.52, 5.38, 4.0], [10.0, 6.14, 7.05], [1.18, 0.58, 4.22], [3.14, 4.34, 10.4], [7.96, 4.06, 5.68], [6.77, 1.58, 5.17], [0.4, 0.66, 9.16], [6.5, 10.4, 7.32], [4.79, 8.35, 8.05], [2.58, 10.16, 8.4], [5.44, 8.55, 1.86], [6.84, 2.49, 8.11], [7.74, 4.34, 3.14], [4.93, 5.6, 8.03], [10.37, 9.07, 3.24], [6.59, 7.33, 6.34], [2.77, 1.71, 10.37], [7.28, 1.99, 0.09], [2.01, 2.48, 7.85], [1.14, 4.85, 1.32], [2.88, 9.61, 3.37], [6.24, 4.3, 10.32], [9.56, 0.85, 1.05], [4.28, 0.58, 1.76], [5.49, 6.29, 3.46], [7.75, 10.13, 2.94], [4.18, 1.35, 6.87], [1.71, 7.32, 1.98], [1.09, 7.62, 10.2], [1.18, 5.3, 9.15], [8.79, 9.6, 5.76], [10.37, 3.3, 6.6], [2.69, 4.84, 6.73], [4.61, 3.92, 5.05], [3.89, 6.05, 1.55], [7.86, 7.45, 4.01], [1.49, 1.71, 1.93], [9.47, 6.22, 9.78], [0.6, 2.88, 10.32], [1.98, 7.31, 7.56], [7.46, 6.36, 1.44], [6.12, 7.13, 10.18], [7.3, 2.03, 2.51], [3.38, 6.61, 9.6], [1.59, 9.46, 6.05], [8.97, 4.15, 0.93], [3.66, 8.99, 10.53], [10.05, 5.28, 4.05], [1.16, 9.88, 0.95], [5.52, 3.98, 2.14], [1.16, 7.3, 4.66], [7.39, 5.3, 8.06], [9.11, 8.59, 0.52], [10.28, 8.73, 8.05], [4.22, 3.33, 8.3], [4.13, 1.29, 4.46], [9.97, 6.7, 2.09], [9.51, 2.18, 4.22], [3.99, 7.25, 5.46], [3.23, 3.26, 2.52], [6.81, 10.17, 0.2], [8.5, 0.21, 8.69], [7.75, 8.05, 8.61], [5.0, 0.61, 9.49], [2.0, 2.81, 5.12], [5.62, 9.46, 4.86], [9.48, 3.66, 8.82], [0.05, 0.91, 6.77]], "Ti": [[7.84, 2.79, 4.28], [8.11, 7.31, 10.41], [3.14, 4.97, 8.61], [2.28, 3.19, 0.94], [6.11, 7.06, 8.12], [5.51, 0.48, 5.75], [2.34, 6.21, 0.5], [3.25, 8.38, 8.88], [4.98, 9.95, 0.66], [0.32, 6.96, 8.48], [8.71, 9.12, 4.02], [2.45, 6.51, 5.79], [3.45, 1.3, 8.77], [5.58, 6.87, 1.38], [6.01, 4.06, 8.59], [1.37, 9.28, 4.28], [0.37, 1.97, 5.25], [8.15, 9.52, 7.51], [8.59, 5.99, 3.08], [6.85, 0.95, 9.08], [3.4, 3.02, 6.22], [0.62, 0.89, 0.43], [0.86, 6.02, 3.22], [7.85, 0.55, 1.42], [10.29, 4.52, 10.4], [0.27, 2.34, 8.28], [0.85, 10.05, 7.61], [0.27, 8.33, 1.18], [5.73, 7.67, 4.82]]}}, "density": {"method": "The volume that VASP's r²SCAN+rVV10 gave after the learned potential's quench.", "known_error": "It was 4% from the measured density (root mean square) in 45 oxide glasses and dense films.", "g_per_cm3": 3.96}, "thermal_conductivity": {"method": "Calculated by the harmonic theory of Allen and Feldman, in r²SCAN+rVV10 without spin, by our plane-wave PAW DFT code. That relaxed the cell's atoms again at its volume, to 0.003 eV/Å, and found its force constants by perturbation theory, at 500 eV and Γ. They were interpolated to 4×4×4 wavevectors, with the long-ranged forces of the Born charges. A mode's diffusivity sums its couplings to the others by the heat flux, and we gave that sum's delta function a Gaussian's standard deviation of 1.2 meV, which is four spacings of the lower half of the modes. The modes have Bose–Einstein statistics, and the structure is frozen at every temperature. Anharmonicity, the long free paths of sound waves, any electrons' heat and a film's interfaces are left out.", "known_error": "It usually reads low, and it failed its check on films. For about 55 bulk oxide glasses at room temperature, it gave a median 0.8 of the measured value, and 0.65 to 1.1 for eight in ten. About a quarter of those were measured as diffusivities, which we multiplied by our own heat capacities. For 19 oxide and nitride films the median was 0.8 too, but that range was 0.5 to 1.6, and it predicted the changes between one laboratory's films no better than assuming none. In–Zn and In–Ga–Zn oxides read 0.45 to 0.75, and no oxide of Hf or Zr could be checked. Other temperatures are nearly unchecked, and the cold values can be much lower still, as Si₃N₄'s was at 100 K.", "at_300_k_w_per_m_k": 1.14, "along_x_y_and_z_at_300_k_w_per_m_k": [1.18, 1.09, 1.15], "by_temperature_w_per_m_k": {"100 K": 0.521, "150 K": 0.756, "200 K": 0.927, "250 K": 1.05, "300 K": 1.14, "400 K": 1.25, "500 K": 1.32, "600 K": 1.36}}, "dielectric_response": {"method": "Perturbation theory in r²SCAN+rVV10 by our DFT code, on a shifted 2×2×2 mesh, with the ions' part from the harmonic modes at Γ. One soft mode can dominate that part in a cell.", "known_error": "These weren't themselves checked against measurements. In 356 oxide cells both constants were a median 2% above those of a method in VASP, whose static constant erred by about 25% against measured oxides. That one was 1.6 to 1.8 times too high for five of nine films with much La or Zr, and only 0.4 to 0.6 of the four highest measured constants, those of Nb₂O₅, SrTa₂O₆, LaLuO₃ and a bismuth borate.", "electronic_dielectric_constant": 5.43, "static_dielectric_constant": 32.9, "mean_born_charges_e": {"Nb": 6.95, "O": -2.68, "Ti": 5.33}}, "run_times": ["r²SCAN+rVV10 relaxation, perturbation theory with a field and Allen–Feldman sums in our DFT code (101 atoms): 563 s on 16 vCPUs (AMD EPYC)."]}